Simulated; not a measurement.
{"material": "rock-salt MgO with 1 Al for Mg and 1 Li for Mg in 16 formula units, in the lowest arrangement found, stress-free", "wanted": "its permittivity, soft modes and gap, as a capacitor's dielectric", "series": ["rock-salt MgO with 1 Al for Mg in 16 formula units, made neutral, in the lowest arrangement found, stress-free: what makes it neutral changes", "rock-salt MgO with n times 1 Al for Mg and 1 Li for Mg, in the lowest arrangement found, stress-free: the share changes", "rock-salt MgO with 1 M for Mg and 1 Li for Mg in 16 formula units, in the lowest arrangement found, stress-free: M changes"], "method": "Plane-wave PAW DFT in VASP 6.6.1 (a patched build, r10), at 0 K and without spin, in a neutral periodic cell, Mg₁₄AlLiO₁₆. It has a cutoff of 600 eV, mostly the GW potentials, a correction for Pulay stress, and 16 k-points, moved a quarter of a step off Γ. The learned potential PET-MAD relaxed all 2 distinct arrangements of the added and missing atoms. It then searched for distortions from 35 shaken starts, and PBEsol relaxed its lowest minimum. Each functional relaxed the atoms and the lattice itself, and went on downhill wherever a vibration at Γ was unstable, alone or with a strain, whose stiffness was taken from the learned potential. So only distortions with this cell's period were tried. Force constants are by central differences: along all 93 directions in PBEsol, and along the soft and polar ones (7 in r²SCAN+rVV10 and 7 in the LDA) in the others, with PBEsol's between the rest. Optical permittivities and Born charges are by perturbation theory, which VASP doesn't have for meta-GGAs. So each permittivity that is labelled r²SCAN+rVV10 has that functional's structure and forces, but PBEsol's optical part and Born charges on that structure. For fields of 1 MV/cm, the atoms are relaxed at fixed strain under the field's forces on their zero-field Born charges, with the symmetry that the field leaves. Gaps are on a finer mesh through Γ. A hybrid's is for the r²SCAN+rVV10 structure, as PBEsol's gap there plus the hybrid's change from it on a coarse mesh. The dielectric-dependent hybrid is PBE0 with its share of exact exchange set to 1 over PBEsol's mean optical permittivity there.", "definitions": "Permittivities are relative and at fixed strain, for one domain with classical ions at 0 K, and have no part from moving walls, hopping defects or carriers. a, b and c are the conventional axes of the ideal rock-salt structure, as this cell deforms them. Where it shears them, values along a, b and c are along the three perpendicular directions that lie nearest to them. A mean is a third of the trace. A numerical range is for every force constant being 0.1 eV/Å² stiffer or softer, and a permittivity is given as over a value where a direction that carries a dipole is too flat to resolve. The permittivity between two fields is the change in electric displacement over the change in field, each applied to the relaxed cell. An axis's soft mode is the lowest transverse vibration that gives at least a tenth of the ions' permittivity along it, or else the one that gives most. Where several give about a tenth, a slight change in the forces can change which that is. A negative frequency is an imaginary one. A polar distortion is one that allows a polarisation which the ions on their ideal sites wouldn't, and may be only a dopant's off-centring. Shifts are from the nearest ideal sites, less the anions' mean shift. Their polarisation has no part from the electrons, and includes that of the atoms that move around a dopant or vacancy, which isn't ferroelectricity. Space groups hold within 0.012 Å, and coordinations are Hoppe's effective ones. A cell's framework is the bonds of the cations on Mg's sites, up to 1.3 times each one's mean length. The cell counts as its phase while it keeps most of the ideal framework's bonds, gains few others, and keeps roughly its shape, so it may be tilted, distorted, or rebuilt around a dopant.", "known_errors": ["Against measurements, where the first method is judged by marks that were set beforehand. In these checks alone, a cell with any polar distortion counts as having a 1/ε of 0, since none of the measured crystals is ferroelectric.", "1/ε of rock-salt oxides at room temperature, in r²SCAN+rVV10, PBEsol and the LDA: 4 values are off by a mean 20%, 32% and 29%, or with signs −18%, −32% and −27% (mark 20%). That passes.", "1/ε between undoped oxides or their axes, in r²SCAN+rVV10, PBEsol and the LDA: 20 changes are off by 23%, 24% and 26% of their mean size (mark 50%); the sign is right in 20, 20 and 20 of 20 (mark 80%). That passes. Scored again afterwards, with each polar cell's own permittivity: 20 changes are off by 24%, 26% and 26% of their mean size; the sign is right in 20, 19 and 20 of 20.", "1/ε with doping or alloying, in rutile, perovskites and MgO, where Al in rutile has only a sign, in r²SCAN+rVV10, PBEsol and the LDA: 7 changes are off by 132%, 122% and 136% of their mean size (mark 50%); the sign is right in 8, 5 and 7 of 10 (mark 80%). That misses. Scored again afterwards, with each polar cell's own permittivity: 7 changes are off by 62%, 72% and 63% of their mean size; the sign is right in 8, 6 and 7 of 10.", "The permittivity in a field has no check against measurements for such oxides.", "Undoped oxides' soft modes at room temperature, in r²SCAN+rVV10, PBEsol and the LDA: 11 values are off by a mean 17%, 27% and 15%, or with signs −14%, −27% and −9% (mark 15%). That misses.", "Undoped oxides' lattice constants at room temperature, in r²SCAN+rVV10, PBEsol and the LDA: 12 values are off by a mean 0.2%, 0.3% and 1.2%, or with signs −0.2%, −0.3% and −1.2% (mark 0.5%). That passes.", "Undoped oxides' optical permittivity, which for the first method is PBEsol's on its structure, in r²SCAN+rVV10, PBEsol and the LDA: 7 values are off by a mean 15%, 16% and 15%, or with signs 15%, 16% and 15% (mark 10%). That misses.", "Undoped oxides' gaps, mostly optical ones, in HSE06, the dielectric-dependent hybrid, r²SCAN+rVV10, PBEsol and the LDA: 18 values are off by a mean 8%, 6%, 29%, 42% and 40%, or with signs −2.6%, 3.0%, −29%, −42% and −40% (mark 10%); 11 changes are off by 38%, 20%, 38%, 48% and 43% of their mean size (mark 50%); the sign is right in 10, 11, 10, 9 and 10 of 11 (mark 80%). That passes.", "Measured films of about Mg₁₃Be₃O₁₆ have a permittivity of 18 (Lee and others), nearly twice MgO's, which this method misses: r²SCAN+rVV10 gives about 9.6, against MgO's 9.5.", "A finer k-mesh moved a soft mode's force constant by up to 0.1 eV/Å² in rutile, anatase and SrTiO₃, which is about 3% of a permittivity of 100, and 30% of one of 1,000. Equivalent axes can differ by as much. Four cases were repeated whole on finer meshes, which moved their gaps by under 1%.", "In the first 63 repeats in Quantum ESPRESSO, with other potentials, PBEsol's 1/ε differed by a median 3%. Soft crystals differed more: KTaO₃'s permittivity was about 330 here and 2,500 there, and BaO's 109 and 75.", "A doped cell is one arrangement, and not an average over them. So the arrangement, and the cell's shape, can decide the sign of a change, and of a trend with the share.", "The learned potential slightly favours polar forms. Of the first 135 cells that were searched again from another seed, two ended lower, by 1 and 4 meV per formula unit. "], "static_permittivity_along_a_b_c": {"r²SCAN+rVV10": [10.1, 10.1, 10.0], "PBEsol": [10.9, 10.9, 10.8], "LDA": [10.1, 10.1, 10.1]}, "mean_static_permittivity": {"r²SCAN+rVV10": 10.1, "PBEsol": 10.9, "LDA": 10.1}, "optical_permittivity_along_a_b_c": {"PBEsol on the r²SCAN+rVV10 structure": [3.15, 3.15, 3.15], "PBEsol": [3.17, 3.17, 3.17], "LDA": [3.11, 3.11, 3.11]}, "along b (the most polarisable axis in PBEsol)": {"static_permittivity's_numerical_range": {"r²SCAN+rVV10": [10.1, 10.2], "PBEsol": [10.8, 11.0], "LDA": [10.0, 10.2]}, "permittivity_between_fields_of_±1_MV_per_cm": {"r²SCAN+rVV10": 10.1, "PBEsol": 10.9, "LDA": 10.1}, "polarisation_gained_in_each_field_uC_per_cm2": {"r²SCAN+rVV10": [0.81, 0.81], "PBEsol": [0.88, 0.88], "LDA": [0.81, 0.81]}, "energy_stored_in_each_field_J_per_cm3": {"r²SCAN+rVV10": [0.4, 0.4], "PBEsol": [0.44, 0.44], "LDA": [0.4, 0.4]}}, "soft_mode_along_a_b_c_per_cm": {"r²SCAN+rVV10": [384, 384, 229], "PBEsol": [364, 364, 214], "LDA": [383, 383, 221]}, "its_share_of_the_ions'_permittivity": {"r²SCAN+rVV10": [0.26, 0.26, 0.17], "PBEsol": [0.26, 0.26, 0.18], "LDA": [0.24, 0.24, 0.18]}, "the_cell's_lowest_and_highest_optical_vibration_per_cm": {"PBEsol": [214, 619]}, "gap_eV": {"r²SCAN+rVV10": 5.9, "PBEsol": 4.8, "LDA": 5.2, "HSE06": 6.82, "dielectric-dependent hybrid": 8.26}, "dielectric-dependent_hybrid's_share_of_exact_exchange": 0.317, "space_group": {"r²SCAN+rVV10": "I4/mmm", "PBEsol": "I4/mmm", "LDA": "I4/mmm"}, "a_b_c_A": {"r²SCAN+rVV10": [4.162, 4.162, 4.174], "PBEsol": [4.185, 4.185, 4.198], "LDA": [4.137, 4.137, 4.15]}, "angles_deg": {"r²SCAN+rVV10": [90.0, 90.0, 90.0], "PBEsol": [90.0, 90.0, 90.0], "LDA": [90.0, 90.0, 90.0]}, "volume_per_formula_unit_A3": {"r²SCAN+rVV10": 18.07, "PBEsol": 18.38, "LDA": 17.75}, "mean_polar_shift_of_Mg_along_a_b_c_A": {"r²SCAN+rVV10": [0.0, 0.0, 0.0], "PBEsol": [0.0, 0.0, 0.0], "LDA": [0.0, 0.0, 0.0]}, "what_explains_them_in_r²SCAN+rVV10": {"by_element": {"Mg": {"mean_bond_A": 2.085, "shortest_bond_A": 2.036, "coordination": 6.0, "largest_shift_A": 0.04, "mean_PBEsol_born_charge_along_a_b_c_e": [1.96, 1.96, 1.96]}, "Li": {"mean_bond_A": 2.16, "shortest_bond_A": 2.126, "coordination": 5.8, "largest_shift_A": 0.0, "mean_PBEsol_born_charge_along_a_b_c_e": [1.09, 1.09, 1.11]}, "Al": {"mean_bond_A": 1.95, "shortest_bond_A": 1.907, "coordination": 5.9, "largest_shift_A": 0.0, "mean_PBEsol_born_charge_along_a_b_c_e": [2.89, 2.89, 2.74]}, "O": {"largest_shift_A": 0.18, "mean_PBEsol_born_charge_along_a_b_c_e": [-1.96, -1.96, -1.96]}}, "framework's_bonds": {"ideal": 96, "lost": 0, "new": 0}, "valence_edge": {"over_the_mean_potential_at_the_oxygen_cores_eV": 121.33, "elements'_shares": {"O": 0.98}}, "conduction_edge": {"over_the_mean_potential_at_the_oxygen_cores_eV": 127.23, "elements'_shares": {"O": 0.5, "Mg": 0.42, "Al": 0.05}}}, "changes": {"from": "rock-salt MgO, stress-free", "1000 over the mean static permittivity": {"r²SCAN+rVV10": -6.6, "PBEsol": -7.0, "LDA": -7.4, "methods_agree_on_the_sign": "yes"}, "the permittivity between fields of ±1 MV/cm along the most polarisable axis": {"r²SCAN+rVV10": 0.63, "PBEsol": 0.8, "LDA": 0.7, "methods_agree_on_the_sign": "yes"}, "the gap, in eV": {"r²SCAN+rVV10": 0.15, "PBEsol": 0.15, "LDA": 0.16, "HSE06": 0.16, "dielectric-dependent hybrid": 0.15, "methods_agree_on_the_sign": "yes"}}, "r²SCAN+rVV10_structure": {"cell_A": [[4.162, 4.162, 4.174], [4.162, 4.162, -4.174], [-4.162, 4.162, -4.174]], "fractional_positions": {"Mg": "0.2471 0.0046 0.7483; 0.9989 0.2529 0.2517; 0.0000 0.0000 0.0000; 0.2470 0.2530 0.9939; 0.0011 0.7471 0.7483; 0.4954 0.2529 0.7483; 0.2471 0.5011 0.2517; 0.2470 0.7470 0.5000; 0.7529 0.9954 0.2517; 0.7530 0.2530 0.5000; 0.7529 0.4989 0.7483; 0.5046 0.7471 0.2517; 0.5000 0.5000 0.0000; 0.7530 0.7470 0.0061", "Li": "0.0000 0.5000 0.5000", "Al": "0.5000 0.0000 0.5000", "O": "0.0000 0.0000 0.5000; 0.0000 0.2446 0.7554; 0.0000 0.5000 0.0000; 0.5000 0.0000 0.0000; 0.2626 0.0000 0.2626; 0.5000 0.5000 0.5000; 0.0000 0.7554 0.2446; 0.2554 0.5000 0.7554; 0.2716 0.2284 0.5000; 0.5000 0.2374 0.2626; 0.7374 0.0000 0.7374; 0.5000 0.7626 0.7374; 0.2500 0.7500 0.0000; 0.7446 0.5000 0.2446; 0.7500 0.2500 0.0000; 0.7284 0.7716 0.5000"}}, "run_times": ["a search with the learned potential PET-MAD (32 atoms): 62 s on 16 vCPUs (AMD EPYC).", "PBEsol relaxation in VASP, 2 runs (32 atoms): 63 to 66 s each on 32 vCPUs (AMD EPYC, Intel Xeon).", "PBEsol forces on displaced atoms in VASP, 2 runs (32 atoms): 334 to 367 s each on 32 vCPUs (AMD EPYC, Intel Xeon).", "r²SCAN+rVV10 relaxation in VASP (32 atoms): 277 s on 32 vCPUs (AMD EPYC).", "PBEsol permittivity and Born charges by perturbation theory in VASP, 2 runs (32 atoms): 300 to 485 s each on 32 vCPUs (AMD EPYC).", "r²SCAN+rVV10 forces on displaced atoms in VASP, 3 runs (32 atoms): 285 to 417 s each on 32 vCPUs (AMD EPYC).", "r²SCAN+rVV10 relaxation under constant forces in VASP (32 atoms): 324 s on 32 vCPUs (AMD EPYC).", "r²SCAN+rVV10 levels on a fine mesh in VASP (32 atoms): 106 s on 32 vCPUs (AMD EPYC).", "PBEsol relaxation under constant forces in VASP (32 atoms): 66 s on 32 vCPUs (AMD EPYC).", "PBEsol levels on a fine mesh in VASP, 2 runs (32 atoms): 96 to 101 s each on 32 vCPUs (AMD EPYC).", "LDA relaxation in VASP (32 atoms): 117 s on 32 vCPUs (AMD EPYC).", "LDA forces on displaced atoms in VASP (32 atoms): 232 s on 32 vCPUs (AMD EPYC).", "LDA permittivity and Born charges by perturbation theory in VASP (32 atoms): 284 s on 32 vCPUs (Intel Xeon).", "LDA relaxation under constant forces in VASP (32 atoms): 75 s on 32 vCPUs (AMD EPYC).", "LDA levels on a fine mesh in VASP (32 atoms): 84 s on 32 vCPUs (AMD EPYC).", "HSE06 single point in VASP (32 atoms): 319 s on 32 vCPUs (AMD EPYC).", "dielectric-dependent hybrid single point in VASP (32 atoms): 742 s on 32 vCPUs (AMD EPYC)."]}